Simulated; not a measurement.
{"formula": "Mg3Ni5O8", "space_group": "R-3m", "property": "orbital make-up of the electronic states", "method": {"name": "r²SCAN+U (U = 2.4 eV on Ni), with Löwdin's projections of the states", "program": "our DFT code", "known_error": "In our tests on eleven compounds of Cr to Ni, VASP's U, which acts on other orbitals than our DFT code's, gave the d states 1 to 9 points more of the valence edge, in one made the lowest empty state another band's, and moved the d states' centre up by up to 0.4 eV and the anion's p down by up to 0.6 in the five where those were compared, while another choice of orbitals often changes a share by 10 to 60% of itself."}, "notes": ["Our DFT code projects the states on free atoms' orbitals, made orthogonal by Löwdin's method, and our own script averages over energy, so counts and shares are approximate.", "A shell's centre is the mean energy of the middle 80% of its filled states, over all its element's atoms, and its marks are the means around their 10% and 90% points. Its count includes its share of the bonds, so a formally empty shell has one too.", "What a shell has below the lowest energy that is counted, as in the 2s bands of N, O and F, is left out, so its count can be short.", "Energies are from the valence-band top, and states are counted down to −12 eV. A shell may have gaps between its marks, so its centre is a mean and needn't be a level. Weight in a distant band can pull a mark far out, and the centre too.", "The U lowers the filled states of the shell that it acts on and raises the empty ones, so these figures depend on its size.", "The shares of the highest filled and the lowest empty state are means over any states that are degenerate with them. Those within 0.3 eV can differ, since a flatter band nearby can outweigh that state.", "The rest of the states lies in shells that aren't named, such as most elements' outer s, or in no orbital, as between the atoms. Most metals' empty p shells aren't projected on, so their neighbours' counts and shares take in part of that weight.", "The remaining notes are on the crystal's structure and ground state.", "In our tests on oxides of divalent Mn or Ni, the gap in r²SCAN with a U was mostly too narrow, by up to 1.8 eV.", "r²SCAN+U can choose the wrong magnetic order, or give one to a crystal that really has none."], "structure": {"cell": {"a": 5.945, "c": 14.472}, "sites": [["Mg", "9d", 0.5, 0, 0.5], ["Ni", "3a", 0, 0, 0], ["Ni", "3b", 0, 0, 0.5], ["Ni", "9e", 0.5, 0, 0], ["O", "6c", 0, 0, 0.2488], ["O", "18h", 0.1662, 0.8338, 0.0838]], "relaxed_in": "r²SCAN+U (U = 2.4 eV on Ni)", "starting_structure": "a calculated one from the Alexandria database"}, "values": {"filled_shells": {"Ni 3d": {"electrons_per_atom": 8.2, "centre_eV": -2.74, "lower_mark_eV": -5.3, "upper_mark_eV": -1.0}, "O 2p": {"electrons_per_atom": 5.4, "centre_eV": -3.03, "lower_mark_eV": -5.6, "upper_mark_eV": -0.7}}, "shares_within_0.3_eV_of_the_valence_band_top_percent": {"O 2p": 71, "Ni 3d": 27, "the rest": 2}, "shares_within_0.3_eV_of_the_conduction_band_bottom_percent": {"Ni 3d": 83, "O 2p": 7, "the rest": 11}, "shares_of_the_highest_filled_state_percent": {"O 2p": 68, "Ni 3d": 30, "the rest": 2}, "shares_of_the_lowest_empty_state_percent": {"Ni 3d": 83, "O 2p": 2, "the rest": 15}, "other_spins_edge_below_the_valence_band_top_eV": 0.3, "other_spins_edge_above_the_conduction_band_bottom_eV": 0.02, "top_and_bottom_have_opposite_spins": true}, "ground_state": {"method": "r²SCAN+U", "program": "our DFT code", "energy_above_hull_meV_per_atom": 9, "magnetic_order": "ferrimagnetic"}, "run_times": {"this_property": ["Our DFT code, r²SCAN+U single point with density of states (16 atoms, 5×5×5 k-mesh, 12×12×12 k-mesh for the density of states, spin-polarised): 35 s on 16 vCPUs (AMD EPYC)."]}}